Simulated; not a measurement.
{"formula": "YNbO4", "space_group": "C2/c", "property": "point defect", "of": {"defect": "Nb on Y's site"}, "method": {"name": "HSE06 supercell at one k-point, with the atoms held where r²SCAN left them after a search in PBEsol, and corrected for its size", "program": "VASP 6.6.1, with our DFT code for the band gap and the permittivities, and pydefect 0.10.1 for the correction", "known_error": "This sort of defect wasn't checked systematically, but donors' levels deeper than 0.1 eV were 0.3 eV from measured ones on average, and anion vacancies' 0.5 eV."}, "notes": ["Charges from +2 to −2 were calculated, in a supercell of 60 atoms whose images lie 9.8 Å apart. There, at one mean-value k-point, away from Γ, VASP relaxed 19 defect structures with PBEsol, and then, with r²SCAN, the best at each charge that the defect held. A relaxation stops, often at its first step in the second functional, once it is predicted to gain under 4 meV more in the first or 8 meV in the second, and that gain is counted. One that runs out of steps may have up to 50 meV left. The size correction (after Kumagai and Oba) uses a static permittivity of 13 to 30 by axis.", "Where Nb has a partly filled d or f shell, its levels are less sure, since its structures and spins are r²SCAN's, and a hybrid too can misplace such a shell.", "Each charge's spin was chosen in PBEsol, at a k-point that splits degenerate levels, so a higher one may be the true one. Places off the site weren't searched at a charge of +2, and so small an ion may lie lower at one. Only the nearest neighbours are listed, so longer bonds may be left out.", "The remaining notes are on the crystal's structure and ground state.", "In a wide-gap oxide of Ti, V, Nb, Ta, Mo or W, the gap in r²SCAN is typically 0 to 15% below the measured edge of absorption, by our tests."], "caution": "Some of these results are doubtful; see the notes after them.", "values": {"host_band_gap_eV": 5.24, "stable_charges": null, "transition_levels": [{"charges": "+2/+1", "above_valence_band_eV": 3.03, "below_conduction_band_eV": 2.21}, {"charges": "+1/0", "above_valence_band_eV": 4.09, "below_conduction_band_eV": 1.15}, {"charges": "0/-1", "above_valence_band_eV": 4.49, "below_conduction_band_eV": 0.75}, {"charges": "-1/-2", "above_valence_band_eV": null, "below_conduction_band_eV": null}]}, "structure": {"cell": {"a": 7.084, "b": 10.985, "c": 5.093, "beta": 131.81}, "sites": [["Y", "4e", 0, 0.1285, 0.25], ["Nb", "4e", 0, 0.6081, 0.25], ["O", "8f", 0.1604, 0.2896, 0.6617], ["O", "8f", 0.2469, 0.4675, 0.2017]], "relaxed_in": "r²SCAN", "starting_structure": "a measured one from the Crystallography Open Database"}, "ground_state": {"method": "r²SCAN", "program": "our DFT code", "energy_above_hull_meV_per_atom": 0, "magnetic_order": "none"}, "notes_on_the_results": {"notes": ["VASP then ran HSE06 on five of the defect's structures and on the perfect cell, with the atoms held. Those are the states that were stable in r²SCAN or might become so, and the hybrid hasn't tested any other charge. The valence-band top is the perfect cell's highest level, moved by r²SCAN's step from its k-point to the true top, and the gap of 5.2 eV is HSE06's by our DFT code.", "The study in r²SCAN has these doubts. At a charge of −2, but for the move of the conduction-band bottom to HSE06's, electrons are bound hardly more deeply than in the perfect crystal, if at all, and may lie on the host. So that charge isn't counted. The charge −1 misses being stable by 0.34 eV. But its electron is taken to move with the conduction-band bottom from r²SCAN to HSE06, which adds 0.43 eV, while those at −2 aren't, in much the same structure. So it may be stable, and its energy and levels aren't settled. Whether a charge more negative than 0 is stable isn't known, since that turns on an energy that this method can't give. The hybrid ran only on its structures, so a level beside a charge of −2 isn't settled here either.", "As the Fermi level rises through the gap, the defect's charge seems to go from +2 to +1, then 0, then −1, then −2. (+2/+1) lies 3.03 eV above the valence-band top and 2.21 eV below the conduction-band bottom. (+1/0) lies 4.09 eV above the valence-band top and 1.15 eV below the conduction-band bottom. (0/−1) lies 4.49 eV above the valence-band top and 0.75 eV below the conduction-band bottom. (−1/−2) isn't settled, and came out 4.72 eV above the valence-band top and 0.52 eV below the conduction-band bottom.", "Counting from the valence-band top, the study from r²SCAN's energies, in the same gap, has (+2/+1) at 3.22 eV; (+1/0) at 4.03 eV; (0/−2) at 4.70 eV. Not all of that study's levels are settled.", "At a charge of +2, it has 8 O at 2.05 to 2.29 Å, where Y had 8 O at 2.31 to 2.41 Å. At a charge of +1, with one unpaired electron and 91% of the atoms' spin on one Nb, it has 8 O at 2.17 to 2.27 Å, where Y had 8 O at 2.31 to 2.41 Å. At a charge of 0, with two unpaired electrons and 81% of the atoms' spin on one Nb, it has 8 O at 2.19 to 2.35 Å, where Y had 8 O at 2.31 to 2.41 Å. At a charge of −1, with one unpaired electron and 87% of the atoms' spin on two Nb, it has 8 O at 2.14 to 2.45 Å, where Y had 8 O at 2.31 to 2.41 Å. At a charge of −2, with two unpaired electrons and 89% of the atoms' spin on three Nb, it has 8 O at 2.12 to 2.56 Å, where Y had 8 O at 2.31 to 2.41 Å.", "In the study in r²SCAN, the last electron at a charge of −1 is bound hardly more deeply, if at all, than one that traps itself in the perfect crystal, which gains 0.65 eV with its self-interaction avoided. So it may belong or pass to the host, and that charge may not be stable. In such a compound of Nb, HSE06's gap may be too wide as well as too narrow, and the levels' depths err with it."]}, "run_times": {"this_property": ["Our DFT code, r²SCAN single point (12 atoms, 75 k-points): 4 s on 4 vCPUs (Intel Xeon).", "Our DFT code, HSE06 single point with band energies (12 atoms, 45 k-points, bands at 6 k-points): 35 s on 16 vCPUs (Intel Xeon).", "Our DFT code, r²SCAN single point with band energies (12 atoms, 128 k-points, bands at 4 k-points): 9 s on 4 vCPUs (Intel Xeon).", "Our DFT code, r²SCAN DFPT Γ-point phonons, permittivity and Born charges with their ground state (12 atoms, 75 k-points): 2.4 min on 16 vCPUs (Intel Xeon).", "pydefect, finite-size charge corrections, 21 runs: 2 to 3 s each on 4 vCPUs, summing to 47 s.", "Its runs, timed or not, include those on the perfect crystal, and the semilocal search for the defect's structures."]}}